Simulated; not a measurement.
{"formula": "SbF5", "space_group": "C2/c", "property": "Raman spectrum", "method": {"name": "harmonic modes at Γ, from force constants by displacements in r²SCAN+rVV10, and Born charges and Raman tensors by perturbation theory in r²SCAN, with Placzek's formula for a powder's areas at 532 nm and 300 K, off resonance", "program": "The DFT code, with our own scripts for the modes, their symmetries and their areas", "known_error": "In our tests on 40 insulators, half of 110 measured Raman lines were met within 1.4%, and nine in ten within 7%; the line of largest area was the one that is measured strongest in 8 of 10 crystals (whose spectra we took from memory), and no efficiency was set against a measured one."}, "notes": ["Strongest means of largest area. Widths aren't calculated, and a narrow line may stand taller.", "Only a few kinds of bond are examined in naming a mode's motion, so it may also stretch others.", "The values leave out spin–orbit coupling.", "The remaining notes are on the crystal's structure and ground state.", "The gap of a halide in r²SCAN+rVV10 is typically 25 to 35% too narrow, by our tests."], "caution": "The crystal's structure or ground state is in some doubt; see the notes after the results.", "values": {"lines_allowed_by_symmetry": 15, "strongest_line_cm-1": 665, "strongest_line_percent_of_area": 63, "strongest_line_efficiency_1e-9_per_cm_per_sr": 110, "total_efficiency_1e-9_per_cm_per_sr": 180, "lines": [{"frequency_cm-1": 84, "symmetry": "Bg", "area_percent_of_strongest": "<1", "kinetic_energy_and_motion": "F 100%"}, {"frequency_cm-1": 105, "symmetry": "Ag", "area_percent_of_strongest": "<1", "kinetic_energy_and_motion": "F 100%"}, {"frequency_cm-1": 121, "symmetry": "Bg", "area_percent_of_strongest": "<1", "kinetic_energy_and_motion": "F 100%"}, {"frequency_cm-1": 171, "symmetry": "Ag", "area_percent_of_strongest": 10, "kinetic_energy_and_motion": "F 100%"}, {"frequency_cm-1": 180, "symmetry": "Bg", "area_percent_of_strongest": 5, "kinetic_energy_and_motion": "F 100%"}, {"frequency_cm-1": 186, "symmetry": "Ag", "area_percent_of_strongest": 10, "kinetic_energy_and_motion": "F 100%"}, {"frequency_cm-1": 264, "symmetry": "Bg", "area_percent_of_strongest": 3, "kinetic_energy_and_motion": "F 100%"}, {"frequency_cm-1": 304, "symmetry": "Ag", "area_percent_of_strongest": 9, "kinetic_energy_and_motion": "F 100%"}, {"frequency_cm-1": 310, "symmetry": "Bg", "area_percent_of_strongest": 4, "kinetic_energy_and_motion": "F 100%"}, {"frequency_cm-1": 336, "symmetry": "Ag", "area_percent_of_strongest": 9, "kinetic_energy_and_motion": "F 100%"}, {"frequency_cm-1": 500, "symmetry": "Bg", "area_percent_of_strongest": "<1", "kinetic_energy_and_motion": "F 100%; stretches Sb–F"}, {"frequency_cm-1": 619, "symmetry": "Ag", "area_percent_of_strongest": 3, "kinetic_energy_and_motion": "F 100%; stretches Sb–F"}, {"frequency_cm-1": 622, "symmetry": "Bg", "area_percent_of_strongest": 4, "kinetic_energy_and_motion": "F 100%; stretches Sb–F"}, {"frequency_cm-1": 665, "symmetry": "Ag", "area_percent_of_strongest": 100, "kinetic_energy_and_motion": "F 100%; stretches Sb–F"}, {"frequency_cm-1": 666, "symmetry": "Bg", "area_percent_of_strongest": 1, "kinetic_energy_and_motion": "F 100%; stretches Sb–F"}], "optical_modes_by_where_symmetry_allows_them": {"Raman": "7Ag + 8Bg", "infrared": "9Au + 9Bu"}, "mean_electronic_permittivity": 2.18}, "structure": {"cell": {"a": 9.496, "b": 4.891, "c": 7.557, "beta": 113.87}, "sites": [["Sb", "4a", 0, 0, 0], ["F", "4e", 0, 0.1543, 0.25], ["F", "8f", 0.0925, 0.314, 0.959], ["F", "8f", 0.1924, 0.1523, 0.6382]], "relaxed_in": "r²SCAN+rVV10", "starting_structure": "a calculated one from the Alexandria database"}, "ground_state": {"method": "r²SCAN+rVV10", "program": "dft", "energy_above_hull_meV_per_atom": 0, "magnetic_order": "none"}, "notes_on_the_results": {"notes": ["In the vibration at 665 cm⁻¹, with the largest move of an atom taken as 0.1 Å, the first-order changes of length include 0.00 to +0.10 Å for Sb–F (1.85 to 2.03 Å long, and changing most at 1.85).", "For the three strongest lines, the sites with at least 15% of the kinetic energy are: F3 (54%) and F2 (46%) in the Ag line at 665 cm⁻¹; F3 (77%) and F2 (23%) in the Ag line at 186 cm⁻¹; F2 (64%) and F3 (22%) in the Ag line at 171 cm⁻¹. An element's sites are numbered in the structure's order.", "A separate calculation of its harmonic spectrum, by frozen waves, found no imaginary mode at its own wavevectors.", "The remaining notes are on the crystal's structure and ground state.", "The crystal's relaxation moved far from the starting structure."]}, "run_times": {"this_property": ["r²SCAN+rVV10 finite-difference Γ-point phonons with their ground state (12 atoms, 60 k-points): 30 s on 16 vCPUs (AMD EPYC).", "r²SCAN DFPT permittivity and Born charges with their ground state (12 atoms, 60 k-points, further k-points of its own for the field's response): 13 s on 16 vCPUs (AMD EPYC).", "r²SCAN DFPT Raman tensors and χ⁽²⁾ with their ground state (12 atoms, 32 k-points, 75-point k-mesh for the density and further k-points of its own for the field's response): 34 s on 16 vCPUs (Intel Xeon).", "Together these used 21 vCPU-minutes."]}}